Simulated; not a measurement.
{"formula": "ZnGa2Se4", "space_group": "P-42m", "property": "effective masses", "method": {"name": "r²SCAN without spin–orbit coupling or phonons, as the bare bands' conductivity masses, averaged over each edge's carriers at 300 K", "program": "The DFT code and BoltzTraP2 26.3.1", "known_error": "In our tests against HSE06 with spin–orbit coupling, r²SCAN's mean masses were 8% off for the electrons of 12 semiconductors and 13% off for the holes of nine, which were mostly too light."}, "notes": ["A carrier's mass is the harmonic mean over directions.", "The distance to the next band is the least at one k-point, among the states within 0.1 eV of the edge.", "Spin–orbit coupling splits a degenerate valence top, and can make the holes' density-of-states mass lighter.", "The remaining notes are on the crystal's structure and ground state.", "The gap in r²SCAN is typically 20 to 30% too narrow, by our tests."], "caution": "The crystal's structure or ground state is in some doubt; see the notes after the results.", "structure": {"cell": {"a": 5.463, "c": 5.635}, "sites": [["Zn", "1a", 0, 0, 0], ["Ga", "2f", 0.5, 0, 0.5], ["Se", "4n", 0.2659, 0.2659, 0.2394]], "relaxed_in": "r²SCAN", "starting_structure": "a calculated one from the Alexandria database"}, "values": {"electron_mass_mₑ": 0.17, "electron_masses_by_direction_mₑ": {"in the ab plane": 0.17, "along c": 0.18}, "electron_density_of_states_mass_mₑ": 0.17, "effective_density_of_conduction_states_at_300_K_per_cm3": 1.7e+18, "conduction_bottom_at": "Γ", "distance_to_the_next_conduction_band_eV": 0.65, "hole_mass_mₑ": 0.72, "hole_masses_by_direction_mₑ": {"in the ab plane": 0.63, "along c": 1.0}, "hole_density_of_states_mass_mₑ": 3.0, "effective_density_of_valence_states_at_300_K_per_cm3": 1.3e+20, "valence_top_at": "Γ", "distance_to_the_next_valence_band_eV": 0.0}, "ground_state": {"method": "r²SCAN", "program": "dft", "energy_above_hull_meV_per_atom": 9, "magnetic_order": "none"}, "notes_on_the_results": {"notes": ["Two bands meet at the valence top, to within 5 meV.", "The remaining notes are on the crystal's structure and ground state.", "The crystal lies 9 meV per atom above another structure of this formula, one from the Materials Project in space group I-4."]}, "run_times": {"this_property": ["r²SCAN single point with band energies, 3 runs (7 atoms, 54 k-points): from 4 s (bands at 1 k-point) to 25 s (bands at 194 k-points) on 4 vCPUs (AMD EPYC), summing to 37 s.", "r²SCAN single point with band energies, 4 runs (7 atoms, 54 k-points): from 8 s (bands at 250 k-points) to 11 s (bands at 320 k-points) on 16 vCPUs (AMD EPYC), summing to 37 s.", "BoltzTraP2, band interpolation and Boltzmann transport (7 atoms, 5 bands, 713 irreducible k-points): 19 s on 4 vCPUs (Intel Xeon).", "Together these used 14 vCPU-minutes."]}}